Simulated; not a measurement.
{"formula": "Cr2Ru5", "space_group": "C2/c", "property": "Bader charges", "method": {"name": "r²SCAN, with Bader's analysis of the density", "program": "our DFT code", "known_error": "In our tests on over 100 crystals, our DFT code's and VASP's mean charges of an element differed by 0.01 e in the median, and by about 0.3 e at most, in perchlorates, where our DFT code's match a calculation with all the electrons."}, "notes": ["Sites are numbered by element in the order of the structure's list, and are given only where an element's atoms differ by 0.05 e or more.", "A Bader charge is not an oxidation state: in a salt it's usually smaller, and in an alloy it also counts how the atoms share the space.", "Our own script averages the atoms' charges, and gives any maximum of the density on a bond between two like atoms of a non-metal or metalloid to those atoms.", "Electrons between the atoms, as in an electride, count as an atom's unless the density has a maximum there.", "The remaining notes are on the crystal's structure and ground state.", "r²SCAN puts the magnetic metals Cr, Fe and Co too low in energy beside many of their compounds, so one that has been made can seem unstable, most of all where that element is among its competing phases.", "r²SCAN can give a metal moments that are too large, or that the real one lacks, and can choose the wrong order."], "caution": "The crystal's structure or ground state is in some doubt; see the notes after the results.", "values": {"mean_charges_e": {"Cr": 0.78, "Ru": -0.31}, "charges_of_unlike_sites_e": {"Ru1": -0.47, "Ru2": -0.32, "Ru3": -0.22}, "mean_basin_volumes_Å3": {"Cr": 10.0, "Ru": 14.7}}, "structure": {"cell": {"a": 11.76, "b": 4.647, "c": 6.861, "beta": 95.08}, "sites": [["Cr", "8f", 0.0716, 0.1658, 0.1087], ["Ru", "4e", 0, 0.6684, 0.25], ["Ru", "8f", 0.1444, 0.333, 0.4664], ["Ru", "8f", 0.2121, 0.165, 0.8193]], "relaxed_in": "r²SCAN", "starting_structure": "a calculated one from the Alexandria database"}, "ground_state": {"method": "r²SCAN", "program": "our DFT code", "energy_above_hull_meV_per_atom": 67, "magnetic_order": "antiferromagnetic"}, "notes_on_the_results": {"notes": ["The remaining notes are on the crystal's structure and ground state.", "In its magnetic order, a distortion strains the crystal by up to 0.3% and shifts atoms by up to 0.02 Å, which is averaged out in the structure that is given."]}, "run_times": {"this_property": ["Our DFT code, r²SCAN single point with Bader charges (28 atoms, 280 k-points, spin-polarised): 6.9 min on 16 vCPUs (AMD EPYC)."]}}